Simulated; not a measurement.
{"formula": "Pd6PtGa", "space_group": "P4/mmm", "property": "electric field gradients and quadrupole couplings", "method": {"name": "r²SCAN", "program": "our DFT code", "known_error": "These runs use's own PAW data, which differ from the ground state's."}, "notes": ["The gradients are for atoms at rest. Vzz is the tensor's principal value of largest size. A coupling is the size of eQVzz/h, for the isotope's tabulated quadrupole moment Q (Stone, IAEA, INDC(NDS)-0833, 2021). A site's number counts its element's sites in the structure's order.", "Spin–orbit coupling is left out, which can move the gradients at and beside Pt. In our tests it moved some heavy elements' by next to nothing, and Bi's in Bi₂Se₃ by over half.", "We haven't compared a gradient at Pt with measurement, so the known error doesn't cover it."], "caution": "Some of these results are doubtful; see the notes after them.", "values": {"sites": {"Pd1": {"Vzz_1e21_V_per_m2": -0.94, "asymmetry": 0.0, "isotope": "105Pd", "quadrupole_coupling_size_MHz": 15.0, "highest_NQR_line_MHz": 4.51}, "Pd2": {"Vzz_1e21_V_per_m2": -3.01, "asymmetry": 0.0, "isotope": "105Pd", "quadrupole_coupling_size_MHz": 48.0, "highest_NQR_line_MHz": 14.4}, "Pd3": {"Vzz_1e21_V_per_m2": 1.93, "asymmetry": 0.57, "isotope": "105Pd", "quadrupole_coupling_size_MHz": 30.8, "highest_NQR_line_MHz": 8.73}, "Pt": {"Vzz_1e21_V_per_m2": -7.52, "asymmetry": 0.0, "Vzz_axis": "along c"}, "Ga": {"Vzz_1e21_V_per_m2": -1.21, "asymmetry": 0.0, "isotope": "69Ga", "quadrupole_coupling_size_MHz": 5.01, "highest_NQR_line_MHz": 2.51}}}, "structure": {"cell": {"a": 3.921, "c": 7.701}, "sites": [["Pd", "1a", 0, 0, 0], ["Pd", "1b", 0, 0, 0.5], ["Pd", "4i", 0, 0.5, 0.2575], ["Pt", "1c", 0.5, 0.5, 0], ["Ga", "1d", 0.5, 0.5, 0.5]], "relaxed_in": "r²SCAN", "starting_structure": "a calculated one from the Alexandria database"}, "ground_state": {"method": "r²SCAN", "program": "our DFT code", "energy_above_hull_meV_per_atom": 28, "magnetic_order": "none"}, "notes_on_the_results": {"notes": ["By Löwdin's projections in our DFT code, Pt's d orbitals hold 9.04 electrons, and dxy + dx²−y² − (dxz + dyz)/2 − dz² is −0.10, with z along the axis of Vzz. These counts move charge from anions to cations, so they compare only between sites with like neighbours, and to about 0.03 electron. A positive imbalance makes Vzz more positive, but uneven p orbitals, which aren't counted, often outweigh it.", "The gradient at Pd1, Pd2, Pd3 and Pt is what is left of large parts that cancel. In our repeats of gradients over 0.3 × 10²¹ V/m² that passed our other checks, our DFT code's and VASP's sizes differed by over a quarter at 3 of 36 sites of Pd.", "At Pd1, Pd2, Pd3 and Ga, a coarser mesh of k-points may change the gradient by up to a quarter, or by 0.04 × 10²¹ V/m² where it is small."]}, "run_times": {"this_property": ["Our DFT code, r²SCAN single point with electric field gradients (8 atoms, 3,388 k-points): 56 s on 4 vCPUs (Intel Xeon).", "Our DFT code, r²SCAN single point with electric field gradients on a coarser k-mesh as a check (8 atoms, 1,536 k-points): 40 s on 4 vCPUs (Intel Xeon).", "Our DFT code, r²SCAN single point (8 atoms, 810 k-points): 23 s on 4 vCPUs (AMD EPYC).", "Together these used 7.9 vCPU-minutes."]}}